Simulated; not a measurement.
{"series": "exchange with a surface group, as the crystal changes (reaction: GeH₄(g) + Cl* → H* + GeH₃Cl(g); face: (001)-2×1; cover of the other sites: Cl)", "what_changes": "the crystal", "about": "These values are gathered from the members' own records, and the series may have further members that aren't given here. A pair of members is compared in the methods that have both. The methods disagree on it if two put it in opposite orders, each by more than any stated margin, and it's otherwise too close to tell if one is within that margin. Signs are counted likewise. A percentage is null where the mean size is within the margin. Agreement between methods doesn't show that they're right.", "quantities": [{"quantity": "the barrier from the lowest earlier minimum on the surface to the saddle, in eV", "methods_and_checks": ["Plane-wave PAW DFT on slabs in the DFT code, with no zero-point terms. A learned potential proposed the structures, r²SCAN+rVV10 converged them, and any other method is a single point on those. This sort of step hasn't been checked against measurements. Where 17 of our saddles' energies from the gas were set against experiments, mostly for small molecules on silicon and metals, r²SCAN+rVV10 was off by 0.38 eV on average (70% of their mean size), and too low in 16. On the same structures the error was 0.30 eV (55%) in rev-vdW-DF2, 0.28 eV (51%) in RPBE. RPBE has no dispersion term, so can put a state that dispersion binds, as it does a large adsorbed molecule, far too high. The methods' agreement is therefore also counted without it. A value “on a cluster” is a hybrid's on the slab, corrected to the named method on a cluster that is cut from it, and so isn't independent of that hybrid's."], "members": [{"member": "Ge, at a surface Ge atom", "r²SCAN+rVV10": 1.24, "CCSD(T) on a cluster": 1.36, "HSE06-D3(BJ)": 1.22, "rev-vdW-DF2": 1.13, "RPBE": 1.67, "ωB97M-V": 1.27}, {"member": "Si, at a surface Si atom", "r²SCAN+rVV10": 1.62, "CCSD(T) on a cluster": 1.76, "HSE06-D3(BJ)": 1.57, "rev-vdW-DF2": 1.5, "RPBE": 2.07, "ωB97M-V": 1.66}], "agreement": {"margin": 0.03, "all methods but CCSD(T) on a cluster and RPBE": {"on_each_member's_sign": {"agree": 2, "disagree": 0}, "on_each_pair's_order": {"agree": 1, "disagree": 0}}, "all methods": {"on_each_member's_sign": {"agree": 2, "disagree": 0}, "on_each_pair's_order": {"agree": 1, "disagree": 0}}, "HSE06-D3(BJ) against r²SCAN+rVV10": {"on_each_member's_sign": {"agree": 2, "disagree": 0}, "on_each_pair's_order": {"agree": 1, "disagree": 0}, "mean_difference": -0.035, "mean_absolute_difference_as_percent_of_the_mean_size": 2.4, "mean_absolute_difference_in_changes_between_members_as_percent_of_their_mean_size": 7.9}, "rev-vdW-DF2 against r²SCAN+rVV10": {"on_each_member's_sign": {"agree": 2, "disagree": 0}, "on_each_pair's_order": {"agree": 1, "disagree": 0}, "mean_difference": -0.115, "mean_absolute_difference_as_percent_of_the_mean_size": 8.0, "mean_absolute_difference_in_changes_between_members_as_percent_of_their_mean_size": 2.6}, "ωB97M-V against r²SCAN+rVV10": {"on_each_member's_sign": {"agree": 2, "disagree": 0}, "on_each_pair's_order": {"agree": 1, "disagree": 0}, "mean_difference": 0.035, "mean_absolute_difference_as_percent_of_the_mean_size": 2.4, "mean_absolute_difference_in_changes_between_members_as_percent_of_their_mean_size": 2.6}, "CCSD(T) on a cluster against r²SCAN+rVV10": {"on_each_member's_sign": {"agree": 2, "disagree": 0}, "on_each_pair's_order": {"agree": 1, "disagree": 0}, "mean_difference": 0.13, "mean_absolute_difference_as_percent_of_the_mean_size": 9.1, "mean_absolute_difference_in_changes_between_members_as_percent_of_their_mean_size": 5.3}, "RPBE against r²SCAN+rVV10": {"on_each_member's_sign": {"agree": 2, "disagree": 0}, "on_each_pair's_order": {"agree": 1, "disagree": 0}, "mean_difference": 0.44, "mean_absolute_difference_as_percent_of_the_mean_size": 30.8, "mean_absolute_difference_in_changes_between_members_as_percent_of_their_mean_size": 5.3}}}, {"quantity": "the largest rise on the whole way from the reactants to the products, any desorption included, in eV", "methods_and_checks": ["Plane-wave PAW DFT on slabs in the DFT code, with no zero-point terms. A learned potential proposed the structures, r²SCAN+rVV10 converged them, and any other method is a single point on those. This sort of step hasn't been checked against measurements. Where 17 of our saddles' energies from the gas were set against experiments, mostly for small molecules on silicon and metals, r²SCAN+rVV10 was off by 0.38 eV on average (70% of their mean size), and too low in 16. On the same structures the error was 0.30 eV (55%) in rev-vdW-DF2, 0.28 eV (51%) in RPBE. RPBE has no dispersion term, so can put a state that dispersion binds, as it does a large adsorbed molecule, far too high. The methods' agreement is therefore also counted without it. A value “on a cluster” is a hybrid's on the slab, corrected to the named method on a cluster that is cut from it, and so isn't independent of that hybrid's."], "members": [{"member": "Ge, at a surface Ge atom", "r²SCAN+rVV10": 1.24, "CCSD(T) on a cluster": 1.36, "HSE06-D3(BJ)": 1.22, "rev-vdW-DF2": 1.13, "RPBE": 1.87, "ωB97M-V": 1.27}, {"member": "Si, at a surface Si atom", "r²SCAN+rVV10": 1.62, "CCSD(T) on a cluster": 1.76, "HSE06-D3(BJ)": 1.57, "rev-vdW-DF2": 1.5, "RPBE": 2.19, "ωB97M-V": 1.66}], "agreement": {"margin": 0.03, "all methods but CCSD(T) on a cluster and RPBE": {"on_each_member's_sign": {"agree": 2, "disagree": 0}, "on_each_pair's_order": {"agree": 1, "disagree": 0}}, "all methods": {"on_each_member's_sign": {"agree": 2, "disagree": 0}, "on_each_pair's_order": {"agree": 1, "disagree": 0}}, "HSE06-D3(BJ) against r²SCAN+rVV10": {"on_each_member's_sign": {"agree": 2, "disagree": 0}, "on_each_pair's_order": {"agree": 1, "disagree": 0}, "mean_difference": -0.035, "mean_absolute_difference_as_percent_of_the_mean_size": 2.4, "mean_absolute_difference_in_changes_between_members_as_percent_of_their_mean_size": 7.9}, "rev-vdW-DF2 against r²SCAN+rVV10": {"on_each_member's_sign": {"agree": 2, "disagree": 0}, "on_each_pair's_order": {"agree": 1, "disagree": 0}, "mean_difference": -0.115, "mean_absolute_difference_as_percent_of_the_mean_size": 8.0, "mean_absolute_difference_in_changes_between_members_as_percent_of_their_mean_size": 2.6}, "ωB97M-V against r²SCAN+rVV10": {"on_each_member's_sign": {"agree": 2, "disagree": 0}, "on_each_pair's_order": {"agree": 1, "disagree": 0}, "mean_difference": 0.035, "mean_absolute_difference_as_percent_of_the_mean_size": 2.4, "mean_absolute_difference_in_changes_between_members_as_percent_of_their_mean_size": 2.6}, "CCSD(T) on a cluster against r²SCAN+rVV10": {"on_each_member's_sign": {"agree": 2, "disagree": 0}, "on_each_pair's_order": {"agree": 1, "disagree": 0}, "mean_difference": 0.13, "mean_absolute_difference_as_percent_of_the_mean_size": 9.1, "mean_absolute_difference_in_changes_between_members_as_percent_of_their_mean_size": 5.3}, "RPBE against r²SCAN+rVV10": {"on_each_member's_sign": {"agree": 2, "disagree": 0}, "on_each_pair's_order": {"agree": 1, "disagree": 0}, "mean_difference": 0.6, "mean_absolute_difference_as_percent_of_the_mean_size": 42.0, "mean_absolute_difference_in_changes_between_members_as_percent_of_their_mean_size": 15.8}}}, {"quantity": "the saddle's energy from the gas, in eV", "methods_and_checks": ["Plane-wave PAW DFT on slabs in the DFT code, with no zero-point terms. A learned potential proposed the structures, r²SCAN+rVV10 converged them, and any other method is a single point on those. This sort of step hasn't been checked against measurements. Where 17 of our saddles' energies from the gas were set against experiments, mostly for small molecules on silicon and metals, r²SCAN+rVV10 was off by 0.38 eV on average (70% of their mean size), and too low in 16. On the same structures the error was 0.30 eV (55%) in rev-vdW-DF2, 0.28 eV (51%) in RPBE. RPBE has no dispersion term, so can put a state that dispersion binds, as it does a large adsorbed molecule, far too high. The methods' agreement is therefore also counted without it. A value “on a cluster” is a hybrid's on the slab, corrected to the named method on a cluster that is cut from it, and so isn't independent of that hybrid's."], "members": [{"member": "Ge, at a surface Ge atom", "r²SCAN+rVV10": 1.12, "CCSD(T) on a cluster": 1.21, "HSE06-D3(BJ)": 1.03, "rev-vdW-DF2": 1.02, "RPBE": 1.87, "ωB97M-V": 1.11}, {"member": "Si, at a surface Si atom", "r²SCAN+rVV10": 1.51, "CCSD(T) on a cluster": 1.63, "HSE06-D3(BJ)": 1.41, "rev-vdW-DF2": 1.39, "RPBE": 2.19, "ωB97M-V": 1.52}], "agreement": {"margin": 0.03, "all methods but CCSD(T) on a cluster and RPBE": {"on_each_member's_sign": {"agree": 2, "disagree": 0}, "on_each_pair's_order": {"agree": 1, "disagree": 0}}, "all methods": {"on_each_member's_sign": {"agree": 2, "disagree": 0}, "on_each_pair's_order": {"agree": 1, "disagree": 0}}, "HSE06-D3(BJ) against r²SCAN+rVV10": {"on_each_member's_sign": {"agree": 2, "disagree": 0}, "on_each_pair's_order": {"agree": 1, "disagree": 0}, "mean_difference": -0.095, "mean_absolute_difference_as_percent_of_the_mean_size": 7.2, "mean_absolute_difference_in_changes_between_members_as_percent_of_their_mean_size": 2.6}, "rev-vdW-DF2 against r²SCAN+rVV10": {"on_each_member's_sign": {"agree": 2, "disagree": 0}, "on_each_pair's_order": {"agree": 1, "disagree": 0}, "mean_difference": -0.11, "mean_absolute_difference_as_percent_of_the_mean_size": 8.4, "mean_absolute_difference_in_changes_between_members_as_percent_of_their_mean_size": 5.1}, "ωB97M-V against r²SCAN+rVV10": {"on_each_member's_sign": {"agree": 2, "disagree": 0}, "on_each_pair's_order": {"agree": 1, "disagree": 0}, "mean_difference": 0.0, "mean_absolute_difference_as_percent_of_the_mean_size": 0.8, "mean_absolute_difference_in_changes_between_members_as_percent_of_their_mean_size": 5.1}, "CCSD(T) on a cluster against r²SCAN+rVV10": {"on_each_member's_sign": {"agree": 2, "disagree": 0}, "on_each_pair's_order": {"agree": 1, "disagree": 0}, "mean_difference": 0.105, "mean_absolute_difference_as_percent_of_the_mean_size": 8.0, "mean_absolute_difference_in_changes_between_members_as_percent_of_their_mean_size": 7.7}, "RPBE against r²SCAN+rVV10": {"on_each_member's_sign": {"agree": 2, "disagree": 0}, "on_each_pair's_order": {"agree": 1, "disagree": 0}, "mean_difference": 0.715, "mean_absolute_difference_as_percent_of_the_mean_size": 54.4, "mean_absolute_difference_in_changes_between_members_as_percent_of_their_mean_size": 17.9}}}, {"quantity": "the adsorption energy, in eV", "methods_and_checks": ["Plane-wave PAW DFT on slabs in the DFT code, with no zero-point terms. A learned potential proposed the structures, r²SCAN+rVV10 converged them, and any other method is a single point on those. This sort of step hasn't been checked against measurements. Where 17 of our saddles' energies from the gas were set against experiments, mostly for small molecules on silicon and metals, r²SCAN+rVV10 was off by 0.38 eV on average (70% of their mean size), and too low in 16. On the same structures the error was 0.30 eV (55%) in rev-vdW-DF2, 0.28 eV (51%) in RPBE. RPBE has no dispersion term, so can put a state that dispersion binds, as it does a large adsorbed molecule, far too high. The methods' agreement is therefore also counted without it. A value “on a cluster” is a hybrid's on the slab, corrected to the named method on a cluster that is cut from it, and so isn't independent of that hybrid's."], "members": [{"member": "Ge, at a surface Ge atom", "r²SCAN+rVV10": -0.12, "CCSD(T) on a cluster": -0.15, "HSE06-D3(BJ)": -0.18, "rev-vdW-DF2": -0.11, "RPBE": 0.2, "ωB97M-V": -0.16}, {"member": "Si, at a surface Si atom", "r²SCAN+rVV10": -0.11, "CCSD(T) on a cluster": -0.14, "HSE06-D3(BJ)": -0.17, "rev-vdW-DF2": -0.11, "RPBE": 0.12, "ωB97M-V": -0.14}], "agreement": {"margin": 0.03, "all methods but CCSD(T) on a cluster and RPBE": {"on_each_member's_sign": {"agree": 2, "disagree": 0}, "on_each_pair's_order": {"agree": 0, "disagree": 0, "too_close_to_tell": 1}}, "all methods": {"on_each_member's_sign": {"agree": 0, "disagree": 2}, "on_each_pair's_order": {"agree": 0, "disagree": 0, "too_close_to_tell": 1}}, "HSE06-D3(BJ) against r²SCAN+rVV10": {"on_each_member's_sign": {"agree": 2, "disagree": 0}, "on_each_pair's_order": {"agree": 0, "disagree": 0, "too_close_to_tell": 1}, "mean_difference": -0.06, "mean_absolute_difference_as_percent_of_the_mean_size": 52.2, "mean_absolute_difference_in_changes_between_members_as_percent_of_their_mean_size": null}, "rev-vdW-DF2 against r²SCAN+rVV10": {"on_each_member's_sign": {"agree": 2, "disagree": 0}, "on_each_pair's_order": {"agree": 0, "disagree": 0, "too_close_to_tell": 1}, "mean_difference": 0.005, "mean_absolute_difference_as_percent_of_the_mean_size": 4.3, "mean_absolute_difference_in_changes_between_members_as_percent_of_their_mean_size": null}, "ωB97M-V against r²SCAN+rVV10": {"on_each_member's_sign": {"agree": 2, "disagree": 0}, "on_each_pair's_order": {"agree": 0, "disagree": 0, "too_close_to_tell": 1}, "mean_difference": -0.035, "mean_absolute_difference_as_percent_of_the_mean_size": 30.4, "mean_absolute_difference_in_changes_between_members_as_percent_of_their_mean_size": null}, "CCSD(T) on a cluster against r²SCAN+rVV10": {"on_each_member's_sign": {"agree": 2, "disagree": 0}, "on_each_pair's_order": {"agree": 0, "disagree": 0, "too_close_to_tell": 1}, "mean_difference": -0.03, "mean_absolute_difference_as_percent_of_the_mean_size": 26.1, "mean_absolute_difference_in_changes_between_members_as_percent_of_their_mean_size": null}, "RPBE against r²SCAN+rVV10": {"on_each_member's_sign": {"agree": 0, "disagree": 2}, "on_each_pair's_order": {"agree": 0, "disagree": 0, "too_close_to_tell": 1}, "mean_difference": 0.275, "mean_absolute_difference_as_percent_of_the_mean_size": 239.1, "mean_absolute_difference_in_changes_between_members_as_percent_of_their_mean_size": null}}}, {"quantity": "the reaction energy, in eV", "methods_and_checks": ["Plane-wave PAW DFT on slabs in the DFT code, with no zero-point terms. A learned potential proposed the structures, r²SCAN+rVV10 converged them, and any other method is a single point on those. This sort of step hasn't been checked against measurements. Where 17 of our saddles' energies from the gas were set against experiments, mostly for small molecules on silicon and metals, r²SCAN+rVV10 was off by 0.38 eV on average (70% of their mean size), and too low in 16. On the same structures the error was 0.30 eV (55%) in rev-vdW-DF2, 0.28 eV (51%) in RPBE. RPBE has no dispersion term, so can put a state that dispersion binds, as it does a large adsorbed molecule, far too high. The methods' agreement is therefore also counted without it. A value “on a cluster” is a hybrid's on the slab, corrected to the named method on a cluster that is cut from it, and so isn't independent of that hybrid's."], "members": [{"member": "Ge, at a surface Ge atom", "r²SCAN+rVV10": 0.02, "CCSD(T) on a cluster": -0.03, "HSE06-D3(BJ)": 0.05, "rev-vdW-DF2": 0.06, "RPBE": -0.11, "ωB97M-V": -0.03}, {"member": "Si, at a surface Si atom", "r²SCAN+rVV10": 0.25, "CCSD(T) on a cluster": 0.24, "HSE06-D3(BJ)": 0.28, "rev-vdW-DF2": 0.24, "RPBE": 0.03, "ωB97M-V": 0.24}], "agreement": {"margin": 0.03, "all methods but CCSD(T) on a cluster and RPBE": {"on_each_member's_sign": {"agree": 1, "disagree": 0, "too_close_to_tell": 1}, "on_each_pair's_order": {"agree": 1, "disagree": 0}}, "all methods": {"on_each_member's_sign": {"agree": 0, "disagree": 1, "too_close_to_tell": 1}, "on_each_pair's_order": {"agree": 1, "disagree": 0}}, "HSE06-D3(BJ) against r²SCAN+rVV10": {"on_each_member's_sign": {"agree": 1, "disagree": 0, "too_close_to_tell": 1}, "on_each_pair's_order": {"agree": 1, "disagree": 0}, "mean_difference": 0.03, "mean_absolute_difference_as_percent_of_the_mean_size": 22.2, "mean_absolute_difference_in_changes_between_members_as_percent_of_their_mean_size": 0.0}, "rev-vdW-DF2 against r²SCAN+rVV10": {"on_each_member's_sign": {"agree": 1, "disagree": 0, "too_close_to_tell": 1}, "on_each_pair's_order": {"agree": 1, "disagree": 0}, "mean_difference": 0.015, "mean_absolute_difference_as_percent_of_the_mean_size": 18.5, "mean_absolute_difference_in_changes_between_members_as_percent_of_their_mean_size": 21.7}, "ωB97M-V against r²SCAN+rVV10": {"on_each_member's_sign": {"agree": 1, "disagree": 0, "too_close_to_tell": 1}, "on_each_pair's_order": {"agree": 1, "disagree": 0}, "mean_difference": -0.03, "mean_absolute_difference_as_percent_of_the_mean_size": 22.2, "mean_absolute_difference_in_changes_between_members_as_percent_of_their_mean_size": 17.4}, "CCSD(T) on a cluster against r²SCAN+rVV10": {"on_each_member's_sign": {"agree": 1, "disagree": 0, "too_close_to_tell": 1}, "on_each_pair's_order": {"agree": 1, "disagree": 0}, "mean_difference": -0.03, "mean_absolute_difference_as_percent_of_the_mean_size": 22.2, "mean_absolute_difference_in_changes_between_members_as_percent_of_their_mean_size": 17.4}, "RPBE against r²SCAN+rVV10": {"on_each_member's_sign": {"agree": 0, "disagree": 0, "too_close_to_tell": 2}, "on_each_pair's_order": {"agree": 1, "disagree": 0}, "mean_difference": -0.175, "mean_absolute_difference_as_percent_of_the_mean_size": 129.6, "mean_absolute_difference_in_changes_between_members_as_percent_of_their_mean_size": 39.1}}}]}